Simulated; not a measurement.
{"formula": "La4Au3Al", "space_group": "Pmm2", "property": "Bader charges", "method": {"name": "r²SCAN, with Bader's analysis of the density", "program": "our DFT code", "known_error": "In our tests on over 100 crystals, our DFT code's and VASP's mean charges of an element differed by 0.01 e in the median, and by about 0.3 e at most, in perchlorates, where our DFT code's match a calculation with all the electrons."}, "notes": ["Sites are numbered by element in the order of the structure's list, and are given only where an element's atoms differ by 0.05 e or more.", "A Bader charge is not an oxidation state: in a salt it's usually smaller, and in an alloy it also counts how the atoms share the space.", "Our own script averages the atoms' charges, and gives any maximum of the density on a bond between two like atoms of a non-metal or metalloid to those atoms.", "Electrons between the atoms, as in an electride, count as an atom's unless the density has a maximum there.", "The values leave out spin–orbit coupling."], "caution": "The crystal's structure or ground state is in some doubt; see the notes after the results.", "values": {"mean_charges_e": {"La": 1.39, "Au": -1.59, "Al": -0.79}, "charges_of_unlike_sites_e": {"La1": 1.23, "La2": 1.42, "La3": 1.48, "La4": 1.43, "Au1": -1.48, "Au2": -1.5, "Au3": -1.79}, "mean_basin_volumes_Å3": {"La": 24.9, "Au": 32.4, "Al": 27.9}}, "structure": {"cell": {"a": 4.046, "b": 4.735, "c": 11.737}, "sites": [["La", "1a", 0, 0, 0], ["La", "1b", 0, 0.5, 0.2841], ["La", "1c", 0.5, 0, 0.5081], ["La", "1d", 0.5, 0.5, 0.7774], ["Au", "1a", 0, 0, 0.7254], ["Au", "1b", 0, 0.5, 0.5574], ["Au", "1c", 0.5, 0, 0.2191], ["Al", "1d", 0.5, 0.5, 0.07]], "relaxed_in": "r²SCAN", "starting_structure": "a calculated one from the Alexandria database"}, "ground_state": {"method": "r²SCAN", "program": "our DFT code", "energy_above_hull_meV_per_atom": 52, "magnetic_order": "ferromagnetic", "kind_of_order_is_decided_in_this_method": false}, "notes_on_the_results": {"notes": ["The remaining notes are on the crystal's structure and ground state.", "The magnetic order is undecided, since a rougher run with opposed spins, which are slight within the atomic spheres, ended near or below parallel spins and wasn't followed up. DFT often gives a metal weak moments that the real one lacks, so this one's may not be real."]}, "run_times": {"this_property": ["Our DFT code, r²SCAN single point with Bader charges (8 atoms, 378 k-points, spin-polarised): 52 s on 16 vCPUs (AMD EPYC)."]}}